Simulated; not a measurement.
{"formula": "ZrS3", "space_group": "Cmcm", "property": "vacancy", "of": {"defect": "Zr vacancy", "ends_as": "S on Zr's site beside a vacancy of S", "charge": 0}, "method": {"name": "r²SCAN+rVV10 supercell, relaxed in a fixed cell", "program": "dft", "known_error": "In 25 pure metals the vacancy's energy was 0.3 eV from the measured one on average and up to 1.1 eV off, and five vacancies other than O's in compounds with a gap were 0.2 to 1.1 eV too low; no alloy or metallic compound was checked, and of magnetic compounds only two oxides, whose O vacancies were 0.3 and 0.9 eV too high."}, "notes": ["It is in a supercell of 72 atoms that repeats every 10.9 Å.", "In the compound the chemical potential of Zr is at most its element's, and wherever it is lower, the vacancy costs less by as much.", "Only the neutral defect was calculated, though in a crystal with a gap a charged one may cost less.", "The remaining notes are on the crystal's structure and ground state.", "The gap in r²SCAN+rVV10 is typically 20 to 30% too narrow, by our tests."], "caution": "Some of these results are doubtful; see the notes after them.", "structure": {"cell": {"a": 5.144, "b": 18.237, "c": 3.637}, "sites": [["Zr", "4c", 0, 0.1742, 0.25], ["S", "4c", 0, 0.7233, 0.25], ["S", "8g", 0.2015, 0.9118, 0.25]], "relaxed_in": "r²SCAN+rVV10", "starting_structure": "a calculated one from the Alexandria database"}, "values": {"formation_energy_with_its_atom_put_in_its_element_eV": 7.99, "element_as": "ω-Zr (space group P6/mmm, lower in r²SCAN+rVV10 than its usual form)", "change_of_net_moment_muB": 0.0}, "ground_state": {"method": "r²SCAN+rVV10", "program": "dft", "energy_above_hull_meV_per_atom": 7, "magnetic_order": "none"}, "notes_on_the_results": {"notes": ["With no atom moved, it would take 9.49 eV in a run without spin, and perhaps far less with spin.", "Relaxing moves the nearest atoms: 8 S by between 2.03 Å inwards and 0.36 Å outwards. That counts only the distance from the site, and the whole move is up to 2.73 Å. One S atom moves into the empty site and leaves its own, so the defect is an antisite beside a vacancy of S. The distances that shorten by 0.4 Å or more, to under 3.6 Å, are 1 S–S from 4.73 to 2.22 Å, 1 S–S from 4.19 to 2.36 Å, 1 S–S from 3.59 to 2.60 Å and 1 S–S from 5.11 to 2.90 Å.", "The crystal's gap in r²SCAN+rVV10 is 1.26 eV, and the vacancy leaves no level deep in it, and no free electrons or holes.", "A learned potential (PET-OMat) gave DFT its first guess. It also pushed the atoms around this vacancy to look for other minima, and the lowest that it reached in that way led DFT to a higher form. Nine further starting structures for DFT had a new bond or two between the vacancy's anions, or one anion moved into the empty site. One of the second kind gave the lowest form. Also relaxed: the same site from a pushed guess, 0.48 eV higher (its largest move is S's 1.52 Å and its shortest new contact is S–S at 2.18 Å); the same site from its first guess, 0.91 eV higher (its largest move is S's 0.40 Å); the same site from a starting structure with bonded anions, 0.95 eV higher (its largest move is S's 0.63 Å and its shortest new contact is S–S at 2.11 Å); the same site from a starting structure with an anion in the empty site, 1.30 eV higher; the same site from a starting structure with an anion in the empty site, 1.75 eV higher.", "The remaining notes are on the crystal's structure and ground state.", "The crystal lies 7 meV per atom above another structure of this formula, one from the Materials Project in space group P2_1/m."]}, "run_times": {"this_property": ["The learned potential PET-OMat, relaxations of a supercell with a vacancy (71 atoms, 1 defect position): 43 s on 16 vCPUs (AMD EPYC).", "r²SCAN+rVV10 relaxation in a fixed cell, 20 runs (4 k-points): from 23 s (72 atoms, 5 steps) to 76 s (71 atoms, 15 steps) on 16 vCPUs (AMD EPYC), summing to 15 min.", "r²SCAN+rVV10 single point, 26 runs (71 atoms): from 12 s (4 k-points) to 39 s (16 k-points) on 16 vCPUs (AMD EPYC), summing to 12 min.", "r²SCAN+rVV10 single point, 2 runs (8 atoms): 6 s (36 k-points) and 8 s (144 k-points) on 4 vCPUs (AMD EPYC).", "Together these used 7.4 vCPU-hours.", "Its runs, timed or not, include those on the perfect crystal, but not any shared ones behind its element's energy."]}}